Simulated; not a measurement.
{"formula": "K2BaSn2S4", "space_group": "C2/m", "property": "effective masses", "method": {"name": "r²SCAN+rVV10 without spin–orbit coupling or phonons, as the bare bands' conductivity masses, averaged over each edge's carriers at 300 K", "program": "The DFT code and BoltzTraP2 26.3.1", "known_error": "In our tests against HSE06 with spin–orbit coupling, r²SCAN's mean masses were 8% off for the electrons of 12 semiconductors and 13% off for the holes of nine, which were mostly too light."}, "notes": ["A carrier's mass is the harmonic mean over directions.", "The distance to the next band is the least at one k-point, among the states within 0.1 eV of the edge.", "Spin–orbit coupling on its heavy atoms can change the masses markedly.", "Coordinates of k are in the reciprocal axes of the conventional cell."], "caution": "The crystal's structure or ground state is in some doubt; see the notes after the results.", "values": {"electron_mass_mₑ": 0.41, "electron_masses_by_direction_mₑ": {"along b": 0.19, "at 4° from the normal to the ab plane": 0.59, "at 4° from a": 2.6}, "electron_density_of_states_mass_mₑ": 0.67, "effective_density_of_conduction_states_at_300_K_per_cm3": 1.4e+19, "conduction_bottom_at": "Γ", "distance_to_the_next_conduction_band_eV": 1.08, "hole_mass_mₑ": 0.65, "hole_masses_by_direction_mₑ": {"along b": 0.26, "at 3° from a": 1.5, "at 3° from the normal to the ab plane": 12}, "hole_density_of_states_mass_mₑ": 3.1, "effective_density_of_valence_states_at_300_K_per_cm3": 1.3e+20, "valence_top_at": "near k = (0, 0.14, 0.5)", "distance_to_the_next_valence_band_eV": 1.34}, "structure": {"cell": {"a": 17.812, "b": 4.106, "c": 8.221, "beta": 118.1}, "sites": [["K", "4i", 0.1132, 0, 0.5425], ["Ba", "2a", 0, 0, 0], ["Sn", "4i", 0.3012, 0, 0.9394], ["S", "4i", 0.1916, 0, 0.2593], ["S", "4i", 0.4461, 0, 0.2167]], "relaxed_in": "r²SCAN+rVV10", "starting_structure": "a calculated one from the Alexandria database"}, "ground_state": {"method": "r²SCAN+rVV10", "program": "dft", "energy_above_hull_meV_per_atom": 81, "magnetic_order": "none"}, "notes_on_the_results": {"notes": ["The valence band comes within 0.02 eV of its top at a point near k = (0.01, 0.1, 0.02) too.", "The remaining notes are on the crystal's structure and ground state.", "The crystal's relaxation moved far from the starting structure.", "At its size, the gap in r²SCAN+rVV10 is typically 20 to 40% too narrow, by our tests, and can be under half the real one."]}, "run_times": {"this_property": ["r²SCAN+rVV10 single point with band energies, 6 runs (9 atoms, 40 k-points): from 5 s (bands at 87 k-points) to 16 s (bands at 320 k-points) on 16 vCPUs, summing to 58 s.", "r²SCAN+rVV10 single point with band energies (9 atoms, 40 k-points, bands at 1 k-point): 5 s on 4 vCPUs (Intel Xeon).", "BoltzTraP2, band interpolation and Boltzmann transport (9 atoms, 2 bands, 626 irreducible k-points): 24 s on 4 vCPUs (Intel Xeon).", "Together these used 17 vCPU-minutes."]}}